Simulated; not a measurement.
{"step": "AlF2* → AlF* + F*", "face": "Mo(110)", "about": "Part of a network of reactions for the thermal atomic layer deposition of Mo on itself. The slab was cut from the crystal at rev-vdW-DF2's lattice (a = 3.149 Å), and is 6.7 Å thick, with its lowest 50% of atoms held. In rev-vdW-DF2's tests of this slab with Cl, CO and an adatom, a finer k-mesh than the energies' moved an energy of adsorption by up to 0.03 eV (1.5%), a wider cell (where the site was the same) by 0.02 eV (0.8%), and more held layers by 0.02 eV (0.9%), where the percentages are of those energies' mean size. ", "method": "Plane-wave PAW DFT in our DFT code. rev-vdW-DF2 made the structures and vibrations, from starts that learned potentials proposed, and r²SCAN+rVV10, optB88-vdW and RPBE are single points on those structures. optB88-vdW is close kin to rev-vdW-DF2, so their agreement shows little, and RPBE has no dispersion, so it binds large fragments too weakly. A star marks what is adsorbed. Each fragment is alone in its cell on a clean face, where a film that grows is crowded and rough. Energies are electronic, with no zero-point energy unless they say so. The slab is Mo64, with its lowest 32 atoms held, in a cell of 1.12 nm² by 22.5 Å, with a dipole correction. Its k-mesh is 2×2 shifted for structures and 3×3 for energies, which are extrapolated from a Gaussian smearing of 0.2 eV. Each energy had a search for lower electronic states. rev-vdW-DF2's also tested for a magnet, and the other methods have spin only where it found one. Wavenumbers are with the slab held still, so by the reduced mass the stretch of a bond to one of its atoms is too low, by up to about half where that atom is much the lighter. Reactants and products are each at their lowest found, and apart, from runs that aren't among those timed here. Atoms count as bonded within 1.22 times the sum of their covalent radii plus 0.1 Å, and hollows of different stacking aren't told apart.", "search": "The learned potential PET-MAD began 18 scans and 40 guesses with the bonds half made, and refined the lowest, which it also tried at 24 other places. Another learned potential climbed from 32 copies of the lowest tops. DFT tried 2 of the lowest paths, and a lower one may exist. Moves between sites and conformers are taken to be faster than the step. One calculator jumped between all these structures, which is the likely cause of any warning on its trajectory's energy.", "known_errors": ["Against 15 barriers of small molecules on Ru, Rh, Ir and NiAl, derived from measurements (three are those of functionals that match molecular beams, one of them RPBE), the mean absolute error was 0.41 eV (46% of the mean size) in rev-vdW-DF2, 0.50 (55%) in r²SCAN+rVV10, 0.35 (39%) in optB88-vdW and 0.16 (18%) in RPBE. On average rev-vdW-DF2 put the 7 from the gas 0.56 eV (77%) too low, the 5 splittings on the surface 0.29 eV (31%) too low and the 3 recombinations 0.28 eV (22%) too high. In rev-vdW-DF2, 29 differences between them of over 0.2 eV (0.87 on average) were 58% off, and 86% had the right sign. So rev-vdW-DF2 missed our pass mark (0.2 eV and 25%, with differences under 50% off and 85% right in sign). RPBE met it. Trends between faces are barely tested. No measured case had a halogen, a precursor or a large ligand, or was on Mo or a silicide.", "In all 26 whole reactions that were checked against tabulated enthalpies (of metal halides, carbonyls and RuO₄), all four methods put the way from the gaseous precursor to the film too far uphill, by a mean 1.6 to 1.9 eV a molecule (47% to 57% of the mean size). Their spread doesn't show this error, and how it's shared among the steps is unknown.", "A random 162 steps were searched again on PET-MAD alone, about three times as hard and from another seed. In rev-vdW-DF2 its top was over 0.1 eV lower (about 14% of a typical barrier) in 24, and that much higher in 11. Only 10 of the lower ones were converged saddles that lead to the products, and those were at most 0.5 eV lower.", "As a test of the program alone, VASP made r²SCAN+rVV10 single points on the same structures for 1099 steps of smaller fragments without spin. Its barriers differed from our DFT code's by a mean 0.004 eV (0.6% of their mean size), and by at most 0.03."], "outcome": "The top is a saddle that was converged on DFT's forces, with a negative curvature along its mode. DFT relaxations from its two sides gave the structures before and after it. Those could stop at 0.05 eV/Å, so either may be a shelf and no true minimum.", "top_above_the_reactants_eV": {"rev-vdW-DF2": 0.5, "r²SCAN+rVV10": 0.53, "optB88-vdW": 0.51, "RPBE": 0.56, "range": "0.06 eV, 11% of their mean size (0.03 eV without RPBE)"}, "reaction_energy_eV": {"rev-vdW-DF2": 0.16, "r²SCAN+rVV10": 0.11, "optB88-vdW": 0.18, "RPBE": 0.23, "range": "0.12 eV, 71% of their mean size (0.07 eV without RPBE)", "signs": "agree"}, "rates": {"about": "By transition-state theory, at kT/h over the highest in free energy of the top and the two sides, with no tunnelling, diffusion or count of equivalent paths. Where two fragments meet, a constant is per site, and is to be multiplied by both coverages. The adsorbate's atoms vibrate harmonically on a rigid slab, with imaginary modes and those under 50 cm⁻¹ raised to that, which understates the entropy of what is loosely bound.", "°C": [200, 300, 400], "forward": {"rev-vdW-DF2_zero_point_change_to_the_top_eV": -0.03, "rev-vdW-DF2_prefactor_over_the_top_at_300_°C_per_s": "4.4e+12", "log10_rate_constant_per_s": {"rev-vdW-DF2": [7.6, 8.5, 9.1], "r²SCAN+rVV10": [7.3, 8.2, 8.9], "optB88-vdW": [7.5, 8.4, 9.0], "RPBE": [6.9, 7.9, 8.7], "range": [0.7, 0.6, 0.4], "range_without_RPBE": [0.3, 0.3, 0.2]}}, "backward": {"rev-vdW-DF2_zero_point_change_to_the_top_eV": -0.01, "rev-vdW-DF2_prefactor_over_the_top_at_300_°C_per_s": "5.0e+12", "log10_rate_constant_per_s": {"rev-vdW-DF2": [9.3, 9.9, 10.3], "r²SCAN+rVV10": [8.4, 9.2, 9.7], "optB88-vdW": [9.3, 9.9, 10.3], "RPBE": [9.2, 9.9, 10.3], "range": [0.9, 0.7, 0.6], "range_without_RPBE": [0.9, 0.7, 0.6]}}}, "in_rev-vdW-DF2": {"apart": {"AlF2*": "Al to 4 Mo; F to 1 Mo", "AlF*": "Al to 4 Mo", "F*": "F to 3 Mo"}, "along_the_path": {"before": {"eV_against_the_top_on_the_structures_mesh": -0.46, "parting_Al1–F3_Å": 1.76, "bonded": "Al to 3 Mo; F to 1 Mo"}, "top": {"eV_against_the_top_on_the_structures_mesh": 0.0, "parting_Al1–F3_Å": 2.34, "bonded": "Al to 4 Mo; F to 2 Mo"}, "after": {"eV_against_the_top_on_the_structures_mesh": -0.29, "parting_Al1–F3_Å": 3.55, "bonded": "Al to 4 Mo; F to 3 Mo"}}, "at_the_top": {"bonds_to_the_slab_Å": {"Al1–Mo(s)": [2.62, 2.7, 3.0, 3.09], "F3–Mo(s)": [2.18, 2.29]}, "own_bonds_Å": {"Al1–F2": 1.66, "Al1–F3": 2.34}, "bader_charge_e": -0.37, "bader_charges_e": {"Al1": 1.27, "F2": -0.87, "F3": -0.77}, "work_function_eV": {"clean": 4.84, "with_it": 5.39}, "d_band_centre_of_the_bonded_atoms_when_clean_eV": -0.21, "largest_move_of_a_slab_atom_Å": 0.11, "wavenumbers_cm-1": "158i 53 88 114 131 165 211 356 821", "structure_Å": "Al1 0.00 0.00 2.11; F2 -0.09 -0.09 3.76; F3 -0.48 -2.27 1.78; Mo(s) 1.78 -1.14 -0.01; Mo(s) 0.79 1.38 0.03; Mo(s) -1.13 -1.22 -0.01; Mo(s) -1.91 1.32 0.07; Mo(s) -0.05 -3.75 0.09"}}, "run_times": ["a search for a fragment's poses with the learned potential PET-MAD (67 atoms): 303 s on 16 vCPUs (Intel Xeon).", "a search for a step's saddles with the learned potential PET-MAD (67 atoms): 584 s on 16 vCPUs (Intel Xeon).", "rev-vdW-DF2 search for a saddle and its ends in our DFT code, with the learned potential PET-MAD choosing the steps (67 atoms): 1,091 s on 16 vCPUs (Intel Xeon).", "rev-vdW-DF2 relaxation of a slab in our DFT code (64 atoms): 29 s on 16 vCPUs (AMD EPYC).", "rev-vdW-DF2 single point on a slab in our DFT code, with a search for lower electronic states, 3 runs (64 to 67 atoms): 19 to 391 s each on 16 vCPUs (AMD EPYC).", "r²SCAN+rVV10 single point on a slab in our DFT code, with a search for lower electronic states, 2 runs (64 to 67 atoms): 123 to 242 s each on 16 vCPUs (AMD EPYC, Intel Xeon).", "optB88-vdW single point on a slab in our DFT code, with a search for lower electronic states, 2 runs (64 to 67 atoms): 37 to 44 s each on 16 vCPUs (AMD EPYC).", "RPBE single point on a slab in our DFT code, with a search for lower electronic states, 2 runs (64 to 67 atoms): 32 to 41 s each on 16 vCPUs (AMD EPYC).", "searches for saddles and their ends with a learned potential, and not DFT (67 atoms): 14 s on one shared H100.", "rev-vdW-DF2 force constants of an adsorbate by finite differences in our DFT code (67 atoms): 170 s on 16 vCPUs (AMD EPYC)."]}